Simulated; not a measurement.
{"material": "In₀.₁₂₅Al₀.₆₈₇₅Ga₀.₁₈₇₅N/In₀.₂₅Al₀.₇₅N on GaN(0001)", "family": "junctions of wurtzite nitrides and oxides", "design": {"substrate": "GaN", "face": "0001", "first": "In0.125Al0.6875Ga0.1875N", "second": "In0.25Al0.75N"}, "junction": "In₀.₁₂₅Al₀.₆₈₇₅Ga₀.₁₈₇₅N/In₀.₂₅Al₀.₇₅N on GaN(0001)", "substrate": "GaN", "face": "0001", "method": "VASP 6.6.1, with our DFT code for larger cells. Each layer is strained to the substrate's lattice and relaxed in r²SCAN+rVV10. Its band edges are HSE06's, plus the shift that spin–orbit coupling gives the valence edge in r²SCAN. A superlattice of the two, relaxed in r²SCAN, lines them up. An alloy's conduction edge is the centre of its lowest unfolded valley. For both layers, our DFT code then relaxed the small cell and several random ones of 256 atoms in r²SCAN+rVV10, under the same strain, and calculated their levels in HSE06. The random cells' mean edges take the place of the small cell's. They are lined up with that cell by the mean potential at their atoms. The two programs' energies are matched at the small cell's highest filled and lowest empty levels, and our DFT code's unfolded weights are scaled to match VASP's in the small cell. The superlattice, the spin–orbit shift and the structures that are shown are the small cell's.", "check_against_measurements": {"summary": "Against ten measured wurtzite junctions, all with GaN or ZnO as one side, changes in the barrier for holes were worse than predicting none. That comes from ScAlN on GaN, which missed a second-hand value (Jin et al., 2020, as quoted by Lonergan et al., 2026) by 0.79 eV. Our DFT code gives the same barrier within 0.01, and the cause is unchecked. Scandium was left out of these rules after that was seen. The other nine missed by 0.07 on average, where their measured barriers average only 0.11 and none is over 0.25, so they miss the bar too. Of four barriers for electrons, two came out at about half the measured value, and one at over twice it. Larger barriers are unchecked, and the gaps weren't scored.", "properties": {"barrier for electrons": {"bar": "missed, with only four measured junctions against the six needed, which were 0.18 eV off on barriers that average 0.33", "least_change_taken_as_resolved": "0.35 eV"}, "barrier for holes": {"bar": "missed, with an error in a change of 0.25 eV, or 0.09 without one junction with scandium, where predicting no change has 0.17 and the bar is half of that", "least_change_taken_as_resolved": "0.35 eV"}}, "failed": {"barrier for holes, counting one junction with scandium, which was then left out of the family": "an error in a change of 0.25 eV, against a bar of 0.09 and 0.17 for predicting no change"}}, "limits": "The atoms are at rest and the interfaces abrupt. Each layer is taken as coherent and uniform, whether or not it could be grown so. This method's gaps are mostly too small, by up to about 0.3 eV in cubic III–V compounds, 0.5 in cubic II–VI ones and 0.9 in ZnO, so it can close a narrow gap that is really open. On this polar face the layers' polarisation gives them fields. The barriers are the steps at the interfaces, without those. In both layers, the small cell lines indium up in a chain, which tends to lift and split its top valence levels. That is why the edges are from larger cells. The splitting and the structures that are shown, the superlattice's too, have the chain, and aren't the random alloy's. The random cells' standard errors are only from the scatter between them, and their edges aren't known to have converged with their size. In the second layer, the highest level of some random cells is a tail state with little of Γ's weight, and their band itself lies lower. The line-up is the mean over two cuts of the alloy's cell, of which the first is shown. The check against measurements was made without the larger cells, so it doesn't test that step.", "definition": "A barrier is the step in energy that a carrier meets in passing from the first layer into the second, as the mean of the superlattice's two interfaces. For electrons it is the second layer's conduction edge less the first's, and for holes the first layer's valence edge less the second's.", "barriers_eV": {"HSE06": {"electrons": -0.354, "holes": -0.066}, "HSE06 with spin–orbit coupling": {"electrons": -0.354, "holes": -0.065}}, "alignment_as_calculated": "of type I, with both carriers in the second layer, though its smaller barrier is near enough to zero for the method's error to change the type", "fields_along_0001_in_the_superlattices_layers_MV_per_cm": [1.4, -0.7], "first_layer": {"material": "In0.125Al0.6875Ga0.1875N", "cell": "one special quasirandom structure of 32 atoms, and 6 random cells of 256 for its edges", "unstrained_a_by_Vegards_law_A": 3.172, "mean_strain_in_plane_percent": 0.32, "strain_along_growth_axis_percent": 0.25, "mean_tensile_stress_in_plane_GPa": 2.0, "mean_bond_lengths_A": {"Al–N": 1.908, "Ga–N": 1.961, "In–N": 2.094}, "band_gap_eV": {"HSE06": 3.977, "HSE06 with spin–orbit coupling": 3.979}, "standard_errors_of_the_random_cells_mean_eV": {"valence_edge": 0.009, "conduction_edge": 0.004, "gap": 0.013}, "small_cells_HSE06_valleys_above_its_own_conduction_edge_eV": {"Γ": [0.0], "U": [1.69, 1.65, 1.66], "K": [2.2], "M": [2.49, 2.47, 2.49]}, "small_cells_r2SCAN_splitting_of_top_two_valence_bands_by_strain_and_its_low_symmetry_eV": 0.222, "small_cells_own_highest_level_above_the_valence_edge_eV": 0.353, "structure_before_relaxing": {"cell_A": [[6.364, 0.0, 0.0], [-3.182, 5.511, 0.0], [0.0, 0.0, 10.187]], "symbols": ["In", "N", "Al", "N", "Al", "N", "Al", "N", "In", "N", "Al", "N", "Ga", "N", "Al", "N", "Ga", "N", "Al", "N", "Al", "N", "Al", "N", "Al", "N", "Ga", "N", "Al", "N", "Al", "N"], "positions_A": [[0.0, 1.837, 1.273], [0.0, 1.837, 3.183], [1.591, 0.919, 3.82], [1.591, 0.919, 0.637], [0.0, 1.837, 6.367], [0.0, 1.837, 8.277], [1.591, 0.919, 8.913], [1.591, 0.919, 5.73], [-1.591, 4.593, 1.273], [-1.591, 4.593, 3.183], [0.0, 3.674, 3.82], [0.0, 3.674, 0.637], [-1.591, 4.593, 6.367], [-1.591, 4.593, 8.277], [0.0, 3.674, 8.913], [0.0, 3.674, 5.73], [3.182, 1.837, 1.273], [3.182, 1.837, 3.183], [4.773, 0.919, 3.82], [4.773, 0.919, 0.637], [3.182, 1.837, 6.367], [3.182, 1.837, 8.277], [4.773, 0.919, 8.913], [4.773, 0.919, 5.73], [1.591, 4.593, 1.273], [1.591, 4.593, 3.183], [3.182, 3.674, 3.82], [3.182, 3.674, 0.637], [1.591, 4.593, 6.367], [1.591, 4.593, 8.277], [3.182, 3.674, 8.913], [3.182, 3.674, 5.73]]}, "structure_after_relaxing": {"cell_A": [[6.364, 0.0, 0.0], [-3.182, 5.511, 0.0], [0.0, 0.0, 10.232]], "symbols": ["In", "N", "Al", "N", "Al", "N", "Al", "N", "In", "N", "Al", "N", "Ga", "N", "Al", "N", "Ga", "N", "Al", "N", "Al", "N", "Al", "N", "Al", "N", "Ga", "N", "Al", "N", "Al", "N"], "positions_A": [[-0.001, 1.838, 1.291], [0.001, 1.837, 3.435], [1.603, 0.93, 3.933], [1.687, 0.982, 0.462], [-0.007, 1.835, 6.381], [-0.013, 1.833, 8.291], [1.604, 0.934, 8.842], [1.602, 0.965, 5.821], [-1.585, 4.595, 1.275], [-1.553, 4.617, 3.419], [0.02, 3.683, 3.919], [0.133, 3.743, 0.487], [-1.592, 4.589, 6.397], [-1.599, 4.585, 8.359], [0.022, 3.678, 8.858], [0.048, 3.661, 5.808], [3.181, 1.83, 1.239], [3.178, 1.791, 3.243], [4.759, 0.904, 3.88], [4.687, 0.826, 0.549], [3.192, 1.836, 6.398], [3.197, 1.844, 8.283], [4.76, 0.908, 8.88], [4.763, 0.909, 5.787], [1.579, 4.591, 1.227], [1.547, 4.614, 3.181], [3.156, 3.668, 3.87], [3.055, 3.643, 0.566], [1.593, 4.6, 6.4], [1.6, 4.6, 8.278], [3.159, 3.664, 8.892], [3.137, 3.651, 5.823]]}}, "second_layer": {"material": "In0.25Al0.75N", "cell": "one special quasirandom structure of 32 atoms, and 12 random cells of 256 for its edges", "unstrained_a_by_Vegards_law_A": 3.212, "mean_strain_in_plane_percent": -0.93, "strain_along_growth_axis_percent": 0.93, "mean_tensile_stress_in_plane_GPa": -3.3, "mean_bond_lengths_A": {"Al–N": 1.905, "In–N": 2.1}, "band_gap_eV": {"HSE06": 3.557, "HSE06 with spin–orbit coupling": 3.56}, "standard_errors_of_the_random_cells_mean_eV": {"valence_edge": 0.025, "conduction_edge": 0.009, "gap": 0.03}, "small_cells_HSE06_valleys_above_its_own_conduction_edge_eV": {"Γ": [0.0], "U": [1.8, 1.79, 1.79], "K": [2.21], "M": [2.65, 2.62, 2.6]}, "small_cells_r2SCAN_splitting_of_top_two_valence_bands_by_strain_and_its_low_symmetry_eV": 0.212, "small_cells_own_highest_level_above_the_valence_edge_eV": 0.071, "structure_before_relaxing": {"cell_A": [[6.364, 0.0, 0.0], [-3.182, 5.511, 0.0], [0.0, 0.0, 10.37]], "symbols": ["In", "N", "Al", "N", "Al", "N", "Al", "N", "Al", "N", "In", "N", "Al", "N", "Al", "N", "Al", "N", "Al", "N", "In", "N", "Al", "N", "Al", "N", "Al", "N", "In", "N", "Al", "N"], "positions_A": [[0.0, 1.837, 1.296], [0.0, 1.837, 3.241], [1.591, 0.919, 3.889], [1.591, 0.919, 0.648], [0.0, 1.837, 6.481], [0.0, 1.837, 8.426], [1.591, 0.919, 9.074], [1.591, 0.919, 5.833], [-1.591, 4.593, 1.296], [-1.591, 4.593, 3.241], [0.0, 3.674, 3.889], [0.0, 3.674, 0.648], [-1.591, 4.593, 6.481], [-1.591, 4.593, 8.426], [0.0, 3.674, 9.074], [0.0, 3.674, 5.833], [3.182, 1.837, 1.296], [3.182, 1.837, 3.241], [4.773, 0.919, 3.889], [4.773, 0.919, 0.648], [3.182, 1.837, 6.481], [3.182, 1.837, 8.426], [4.773, 0.919, 9.074], [4.773, 0.919, 5.833], [1.591, 4.593, 1.296], [1.591, 4.593, 3.241], [3.182, 3.674, 3.889], [3.182, 3.674, 0.648], [1.591, 4.593, 6.481], [1.591, 4.593, 8.426], [3.182, 3.674, 9.074], [3.182, 3.674, 5.833]]}, "structure_after_relaxing": {"cell_A": [[6.364, 0.0, 0.0], [-3.182, 5.511, 0.0], [0.0, 0.0, 10.408]], "symbols": ["In", "N", "Al", "N", "Al", "N", "Al", "N", "Al", "N", "In", "N", "Al", "N", "Al", "N", "Al", "N", "Al", "N", "In", "N", "Al", "N", "Al", "N", "Al", "N", "In", "N", "Al", "N"], "positions_A": [[0.014, 1.835, 1.274], [0.015, 1.711, 3.361], [1.579, 0.891, 3.894], [1.717, 0.845, 0.571], [-0.004, 1.798, 6.531], [-0.014, 1.81, 8.501], [1.592, 0.897, 9.108], [1.482, 0.834, 5.826], [-1.594, 4.614, 1.245], [-1.696, 4.683, 3.125], [-0.018, 3.708, 3.943], [-0.018, 3.819, 0.591], [-1.616, 4.593, 6.532], [-1.632, 4.587, 8.469], [-0.03, 3.68, 9.098], [-0.114, 3.601, 6.071], [3.171, 1.817, 1.283], [3.17, 1.826, 3.239], [4.784, 0.911, 3.844], [4.645, 0.863, 0.628], [3.193, 1.857, 6.5], [3.18, 1.849, 8.637], [4.755, 0.915, 9.172], [4.905, 0.982, 5.718], [1.582, 4.607, 1.238], [1.694, 4.664, 3.147], [3.198, 3.702, 3.767], [3.186, 3.665, 0.696], [1.656, 4.598, 6.568], [1.603, 4.586, 8.69], [3.189, 3.671, 9.203], [3.339, 3.761, 5.649]]}}, "superlattice_before_relaxing": {"cell_A": [[6.364, 0.0, 0.0], [-3.182, 5.511, 0.0], [0.0, 0.0, 30.96]], "symbols": ["In", "N", "Al", "N", "Al", "N", "Al", "N", "In", "N", "Al", "N", "Ga", "N", "Al", "N", "Ga", "N", "Al", "N", "Al", "N", "Al", "N", "Al", "N", "Ga", "N", "Al", "N", "Al", "N", "In", "N", "Al", "N", "In", "N", "Al", "N", "Ga", "N", "Al", "N", "Al", "N", "Ga", "N", "In", "N", "Al", "N", "Al", "N", "Al", "N", "Al", "N", "In", "N", "Al", "N", "Al", "N", "Al", "N", "Al", "N", "In", "N", "Al", "N", "Al", "N", "Al", "N", "In", "N", "Al", "N", "In", "N", "Al", "N", "Al", "N", "In", "N", "Al", "N", "Al", "N", "Al", "N", "Al", "N"], "positions_A": [[-0.001, 1.838, 1.291], [0.001, 1.837, 3.435], [1.603, 0.93, 3.933], [1.687, 0.982, 0.462], [-0.007, 1.835, 6.381], [-0.013, 1.833, 8.291], [1.604, 0.934, 8.842], [1.602, 0.965, 5.821], [-1.585, 4.595, 1.275], [-1.553, 4.617, 3.419], [0.02, 3.683, 3.919], [0.133, 3.743, 0.487], [-1.592, 4.589, 6.397], [-1.599, 4.585, 8.359], [0.022, 3.678, 8.858], [0.048, 3.661, 5.808], [3.181, 1.83, 1.239], [3.178, 1.791, 3.243], [4.759, 0.904, 3.88], [4.687, 0.826, 0.549], [3.192, 1.836, 6.398], [3.197, 1.844, 8.283], [4.76, 0.908, 8.88], [4.763, 0.909, 5.787], [1.579, 4.591, 1.227], [1.547, 4.614, 3.181], [3.156, 3.668, 3.87], [3.055, 3.643, 0.566], [1.593, 4.6, 6.4], [1.6, 4.6, 8.278], [3.159, 3.664, 8.892], [3.137, 3.651, 5.823], [-0.001, 1.838, 11.523], [0.001, 1.837, 13.667], [1.603, 0.93, 14.165], [1.687, 0.982, 10.694], [-1.585, 4.595, 11.507], [-1.553, 4.617, 13.65], [0.02, 3.683, 14.151], [0.133, 3.743, 10.719], [3.181, 1.83, 11.471], [3.178, 1.791, 13.475], [4.759, 0.904, 14.111], [4.687, 0.826, 10.781], [1.579, 4.591, 11.459], [1.547, 4.614, 13.413], [3.156, 3.668, 14.102], [3.055, 3.643, 10.798], [0.014, 1.835, 16.621], [0.015, 1.711, 18.709], [1.579, 0.891, 19.242], [1.717, 0.845, 15.919], [-0.004, 1.798, 21.878], [-0.014, 1.81, 23.848], [1.592, 0.897, 24.456], [1.482, 0.834, 21.174], [-1.594, 4.614, 16.593], [-1.696, 4.683, 18.473], [-0.018, 3.708, 19.291], [-0.018, 3.819, 15.938], [-1.616, 4.593, 21.88], [-1.632, 4.587, 23.817], [-0.03, 3.68, 24.445], [-0.114, 3.601, 21.418], [3.171, 1.817, 16.631], [3.17, 1.826, 18.587], [4.784, 0.911, 19.191], [4.645, 0.863, 15.976], [3.193, 1.857, 21.848], [3.18, 1.849, 23.984], [4.755, 0.915, 24.52], [4.905, 0.982, 21.065], [1.582, 4.607, 16.586], [1.694, 4.664, 18.495], [3.198, 3.702, 19.114], [3.186, 3.665, 16.044], [1.656, 4.598, 21.916], [1.603, 4.586, 24.038], [3.189, 3.671, 24.551], [3.339, 3.761, 20.997], [0.014, 1.835, 27.029], [0.015, 1.711, 29.117], [1.579, 0.891, 29.65], [1.717, 0.845, 26.327], [-1.594, 4.614, 27.001], [-1.696, 4.683, 28.881], [-0.018, 3.708, 29.699], [-0.018, 3.819, 26.346], [3.171, 1.817, 27.039], [3.17, 1.826, 28.995], [4.784, 0.911, 29.599], [4.645, 0.863, 26.384], [1.582, 4.607, 26.994], [1.694, 4.664, 28.903], [3.198, 3.702, 29.522], [3.186, 3.665, 26.452]]}, "superlattice_after_relaxing": {"cell_A": [[6.364, 0.0, 0.0], [-3.182, 5.511, 0.0], [0.0, 0.0, 30.96]], "symbols": ["In", "N", "Al", "N", "Al", "N", "Al", "N", "In", "N", "Al", "N", "Ga", "N", "Al", "N", "Ga", "N", "Al", "N", "Al", "N", "Al", "N", "Al", "N", "Ga", "N", "Al", "N", "Al", "N", "In", "N", "Al", "N", "In", "N", "Al", "N", "Ga", "N", "Al", "N", "Al", "N", "Ga", "N", "In", "N", "Al", "N", "Al", "N", "Al", "N", "Al", "N", "In", "N", "Al", "N", "Al", "N", "Al", "N", "Al", "N", "In", "N", "Al", "N", "Al", "N", "Al", "N", "In", "N", "Al", "N", "In", "N", "Al", "N", "Al", "N", "In", "N", "Al", "N", "Al", "N", "Al", "N", "Al", "N"], "positions_A": [[-0.018, 1.754, 1.296], [0.011, 1.823, 3.446], [1.612, 0.931, 3.952], [1.693, 0.932, 0.445], [0.003, 1.84, 6.386], [-0.004, 1.84, 8.289], [1.61, 0.941, 8.841], [1.615, 0.97, 5.833], [-1.659, 4.58, 1.339], [-1.553, 4.617, 3.462], [0.035, 3.677, 3.914], [0.1, 3.72, 0.741], [-1.575, 4.59, 6.402], [-1.587, 4.591, 8.358], [0.032, 3.683, 8.86], [0.061, 3.661, 5.805], [3.165, 1.815, 1.223], [3.187, 1.789, 3.239], [4.771, 0.907, 3.901], [4.649, 0.781, 0.529], [3.202, 1.836, 6.415], [3.207, 1.846, 8.29], [4.773, 0.914, 8.88], [4.77, 0.914, 5.8], [1.586, 4.579, 1.286], [1.582, 4.62, 3.221], [3.168, 3.657, 3.91], [3.024, 3.627, 0.5], [1.599, 4.603, 6.406], [1.606, 4.607, 8.278], [3.167, 3.671, 8.88], [3.147, 3.648, 5.848], [0.009, 1.85, 11.538], [0.012, 1.857, 13.694], [1.643, 0.934, 14.125], [1.688, 0.994, 10.689], [-1.583, 4.6, 11.481], [-1.554, 4.624, 13.614], [0.03, 3.73, 14.134], [0.143, 3.748, 10.716], [3.19, 1.847, 11.443], [3.191, 1.818, 13.432], [4.744, 0.911, 14.082], [4.702, 0.837, 10.776], [1.592, 4.6, 11.445], [1.566, 4.624, 13.39], [3.167, 3.677, 14.109], [3.059, 3.654, 10.773], [0.011, 1.842, 16.604], [0.024, 1.721, 18.703], [1.587, 0.902, 19.24], [1.754, 0.88, 15.979], [0.002, 1.805, 21.877], [-0.021, 1.807, 23.841], [1.578, 0.891, 24.451], [1.482, 0.838, 21.171], [-1.572, 4.636, 16.602], [-1.687, 4.693, 18.484], [-0.009, 3.714, 19.288], [0.031, 3.851, 16.01], [-1.612, 4.598, 21.877], [-1.64, 4.584, 23.809], [-0.043, 3.673, 24.436], [-0.112, 3.605, 21.416], [3.195, 1.833, 16.671], [3.19, 1.84, 18.613], [4.801, 0.929, 19.214], [4.638, 0.857, 15.961], [3.191, 1.858, 21.844], [3.165, 1.842, 23.977], [4.745, 0.911, 24.495], [4.91, 0.991, 21.08], [1.607, 4.631, 16.648], [1.713, 4.684, 18.537], [3.215, 3.714, 19.135], [3.186, 3.679, 16.088], [1.655, 4.602, 21.908], [1.589, 4.58, 24.028], [3.179, 3.666, 24.526], [3.344, 3.764, 21.01], [-0.021, 1.816, 27.027], [-0.037, 1.68, 29.132], [1.591, 0.898, 29.554], [1.69, 0.833, 26.326], [-1.626, 4.594, 26.988], [-1.746, 4.653, 28.881], [-0.013, 3.711, 29.613], [-0.043, 3.803, 26.339], [3.159, 1.814, 26.989], [3.161, 1.825, 28.92], [4.718, 0.872, 29.579], [4.626, 0.853, 26.347], [1.57, 4.597, 26.944], [1.687, 4.657, 28.833], [3.134, 3.668, 29.518], [3.17, 3.657, 26.413]]}, "run_times": ["r²SCAN+rVV10 relaxation of the 32-atom cell in our DFT code, 2 runs (32 atoms): 13 to 14 s each on 16 vCPUs (AMD EPYC, Intel Xeon).", "HSE06 levels of the 32-atom cell in our DFT code, 2 runs (32 atoms): 23 s each on 16 vCPUs (AMD EPYC, Intel Xeon).", "r²SCAN+rVV10 relaxation of a random cell of 256 atoms in our DFT code, 18 runs (256 atoms): 110 to 309 s each on 32 vCPUs (AMD EPYC, Intel Xeon).", "HSE06 levels of a random cell of 256 atoms in our DFT code, 6 runs (256 atoms): 81 to 204 s each on 32 vCPUs (AMD EPYC, Intel Xeon).", "HSE06 levels of a random cell of 256 atoms in our DFT code, 12 runs (256 atoms): 11 to 18 s each on one H200."]}